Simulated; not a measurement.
{"formula": "BaGaSn2", "space_group": "P2_1/m", "property": "Bader charges", "method": {"name": "r²SCAN, with Bader's analysis of the density", "program": "our DFT code", "known_error": "In our tests on over 100 crystals, our DFT code's and VASP's mean charges of an element differed by 0.01 e in the median, and by about 0.3 e at most, in perchlorates, where our DFT code's match a calculation with all the electrons."}, "notes": ["Sites are numbered by element in the order of the structure's list, and are given only where an element's atoms differ by 0.05 e or more.", "A Bader charge is not an oxidation state: in a salt it's usually smaller, and in an alloy it also counts how the atoms share the space.", "Our own script averages the atoms' charges, and gives any maximum of the density on a bond between two like atoms of a non-metal or metalloid to those atoms.", "Electrons between the atoms, as in an electride, count as an atom's unless the density has a maximum there.", "The values leave out spin–orbit coupling.", "The remaining notes are on the crystal's structure and ground state.", "r²SCAN puts grey tin, the reference for Sn, about 0.1 eV per atom too far below white tin, the metal (against the real difference in Mehl et al., arXiv:2010.07168). So a metal's formation energy can be about 0.1 eV too high for each Sn atom, as our fit to measured intermetallics also finds, with a wide scatter. That changes its energy above the hull only where elemental Sn is a competing phase."], "structure": {"cell": {"a": 5.441, "b": 4.719, "c": 9.841, "beta": 105.42}, "sites": [["Ba", "2e", 0.0797, 0.25, 0.2131], ["Ga", "2e", 0.2979, 0.25, 0.6429], ["Sn", "2e", 0.5528, 0.25, 0.9224], ["Sn", "2e", 0.7404, 0.25, 0.5075]], "relaxed_in": "r²SCAN", "starting_structure": "a calculated one from the Alexandria database"}, "values": {"mean_charges_e": {"Ba": 1.26, "Ga": -0.26, "Sn": -0.5}, "charges_of_unlike_sites_e": {"Sn1": -0.65, "Sn2": -0.35}, "mean_basin_volumes_Å3": {"Ba": 29.5, "Ga": 23.4, "Sn": 34.4}}, "ground_state": {"method": "r²SCAN", "program": "our DFT code", "energy_above_hull_meV_per_atom": 37, "magnetic_order": "none"}, "run_times": {"this_property": ["Our DFT code, r²SCAN single point with Bader charges (8 atoms, 378 k-points): 15 s on 16 vCPUs (AMD EPYC)."]}}